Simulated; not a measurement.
{"property": "migration barrier, by several methods", "host": "GeO2", "host_structure": "α-quartz", "defect": "interstitial Ar", "charge": 0, "unpaired_electrons": 0, "definition": "The highest point of the lowest path that was found on which the guest can travel without end in at least one direction, counted from the defect's lowest form (a form is a relaxed local minimum), at a fixed charge and spin. As for diffusion in equilibrium, the path needn't pass through that form, though a guest that starts there has to get out of it first. The guest may take a host atom's site while that atom stays beside it (within 3.3 Å for the lowest form, unless the path has a lower one, and about 4.7 Å on the way, or 0.3 Å more in the larger cell). It leaves out the energy to form the defect, and any trapping at others. That path is r²SCAN's, for travel along [0 0 1]. Only this charge was tried. It needn't be the stable one at a given Fermi level.", "in_every_method": "The structures are r²SCAN's, in fixed supercells on the host's r²SCAN lattice, and the other methods' values are at those. A method shares the doubts of those that it builds on. There is no zero-point, thermal or spin–orbit term, and the two functionals have no added dispersion term. The values are for supercells with no spin polarisation, and a state with opposite moments on two parts of the defect can be lower.", "check_against_measurements": "The only measured barriers of interstitials in oxides were of H, Li and He in TiO₂, SnO₂ and In₂O₃. The methods agreed far better with each other than with those. The search can miss a lower form or path, which no later method would mend, and a measured barrier can include trapping or be along a harder direction.", "methods": [{"method": "r²SCAN", "program": "dft", "how": "Plane-wave PAW DFT, on the host's r²SCAN lattice, with the supercell fixed and all atoms free. Forms were relaxed from many starts and joined by climbing-image elastic bands, in r²SCAN at 420 eV, in 72 sites with one mean-value k-point. The search then went on from its low forms and hops in 243 sites with the Γ point. In all it took 55 relaxations and 15 bands in r²SCAN. r²SCAN's barrier is from single points on the deciding structures, at 520 eV with one mean-value k-point. Those runs were made earlier, and aren't among the times below.", "known_error": "It missed 5 measured barriers in oxides by 0.42 eV on average (at worst 1.16 too low).", "barrier_eV": 0.23}, {"method": "HSE06", "program": "dft", "how": "r²SCAN's value, plus the change from r²SCAN to HSE06 in self-consistent single points, in 72 sites at 520 eV with one mean-value k-point.", "known_error": "It missed 5 measured barriers in oxides by 0.44 eV on average (at worst 1.17 too low).", "barrier_eV": 0.23}, {"method": "RPA+ on r²SCAN's orbitals", "program": "dft", "how": "r²SCAN's value, plus the change from r²SCAN to exact exchange with random-phase correlation and a local short-range correction, evaluated once on r²SCAN's orbitals. That is for the whole cell of 72 sites at 500 eV, without the cores' correlation, at the one k-point (½, ½, 0).", "known_error": "It missed 5 measured barriers in oxides by 0.47 eV on average (at worst 1.16 too low). Another k-point moved its change by up to 0.24 eV in a test with a small gap, and by 0.03 or less in four others.", "barrier_eV": 0.25, "each_run_with_its_scf": ["15.9 minutes on 32 vCPUs, with 20 GiB", "17.4 minutes on 32 vCPUs, with 20 GiB"]}, {"method": "RPA+ on HSE06's orbitals", "program": "dft", "how": "HSE06's value, plus the change from HSE06 to exact exchange with random-phase correlation and a local short-range correction, evaluated once on HSE06's orbitals. That is for the whole cell of 72 sites at 500 eV, without the cores' correlation, at the one k-point (½, ½, 0).", "known_error": "It missed 5 measured barriers in oxides by 0.47 eV on average (at worst 1.16 too low). Other k-points moved its change by up to 0.05 eV in five hops in Si and Ge.", "barrier_eV": 0.25, "each_run_with_its_scf": ["19.3 minutes on 32 vCPUs, with 24 GiB", "19.5 minutes on 32 vCPUs, with 24 GiB"]}, {"method": "CCSD(T) embedded in RPA+", "program": "dft", "how": "The value in RPA+ on HSE06's orbitals, plus the change when coupled cluster with singles, doubles and perturbative triples replaces it for 48 electrons on and around 1 Ar and 5 O, in the same cell and at the same k-point. It keeps about 8 to 11 virtual natural orbitals for each occupied one, with an MP2 correction for more. The rest of the crystal stays in RPA+.", "known_error": "It missed 5 measured barriers in oxides by 0.46 eV on average (at worst 1.13 too low). A larger region or more virtual orbitals moved it by up to 0.03 eV in five simple closed-shell hops.", "barrier_eV": 0.24, "each_run_with_its_scf_and_rpa": ["40.3 minutes on 32 vCPUs, with 27 GiB", "36.2 minutes on 32 vCPUs, with 27 GiB"]}], "warnings_in_those_runs": {"correlation_precision": "With these settings, the correlated method runs partly below double precision."}, "structures": {"about": "r²SCAN's places in the smaller cell, in Å, of the atoms near the change, at the minimum and then at the saddle, where like atoms are paired by nearness. The saddle needn't lie beside the minimum, so the arrows needn't show a single hop, and an atom's periodic image may be nearer to the guest than the place that is shown. A star marks CCSD(T)'s region.", "unit_cell_ang": [[4.986, 0.0, 0.0], [-2.493, 4.318, 0.0], [0.0, 0.0, 5.677]], "supercell_ang": [[9.973, 0.0, 0.0], [-4.986, 8.637, 0.0], [0.0, 0.0, 11.354]], "atoms": ["Ar* 0.00 0.00 0.00 → -0.69 -0.18 -0.93", "O* -0.34 2.49 -0.46 → -0.49 2.34 -0.46", "O* -0.32 -2.48 0.50 → -0.08 -2.25 0.57", "O* -2.44 0.60 -1.44 → -2.97 0.90 -1.41", "O* 0.46 -1.50 -2.32 → 0.80 -1.74 -2.44", "O* 0.46 1.47 2.34 → 0.30 1.24 2.18", "Ge 0.61 2.62 1.01 → 0.48 2.51 0.97", "O 2.44 0.36 -1.49 → 2.38 0.34 -1.47", "Ge 0.61 -2.64 -0.97 → 0.75 -2.68 -0.93", "O 2.43 -0.38 1.51 → 2.36 -0.46 1.36", "O -2.43 -0.59 1.47 → -2.30 -0.47 1.47", "O 0.32 1.20 -3.27 → 0.36 1.07 -3.33", "Ge -1.97 -2.22 0.98 → -1.78 -2.09 1.01", "Ge 1.41 -0.11 -2.82 → 1.50 -0.19 -2.88", "Ge -1.98 2.22 -0.95 → -2.16 2.37 -0.93", "O -2.85 -2.67 -0.44 → -2.68 -2.58 -0.40", "Ge 1.41 0.09 2.85 → 1.37 -0.02 2.74"]}, "run_times": ["r²SCAN single point, in the DFT code, 2 runs (73 atoms): 9 to 10 s each on 16 vCPUs (AMD EPYC).", "HSE06 single point, in the DFT code, 2 runs (73 atoms): 39 to 41 s each on 16 vCPUs (AMD EPYC).", "RPA+ single point on r²SCAN's orbitals, in the DFT code, 2 runs (73 atoms): 954 to 1,043 s each on 32 vCPUs (AMD EPYC).", "RPA+ single point on HSE06's orbitals, in the DFT code, 2 runs (73 atoms): 1,159 to 1,169 s each on 32 vCPUs (AMD EPYC).", "CCSD(T) within RPA+ single point on HSE06's orbitals, in the DFT code, 2 runs (73 atoms): 2,171 to 2,418 s each on 32 vCPUs (AMD EPYC)."]}